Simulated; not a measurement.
{"formula": "ZnSnSbAs", "space_group": "Cc", "property": "Seebeck coefficient against doping and temperature", "of": {"carriers": "holes"}, "method": {"name": "Boltzmann equation at a constant relaxation time, on HSE06's bands with spin–orbit coupling, as our own script fitted them to its levels and r²SCAN's", "program": "The DFT code and BoltzTraP2 26.3.1", "known_error": "In our tests on five undoped semimetals at 300 K, it had the wrong sign in two, and missed the measured coefficients by 8 to 79 μV/K, while it gave another, Fe₂VAl, a false gap of about 1 eV. In later tests with the DFT code on ScAs and WSi₂, whose bands overlap by over 1 eV, it had the right signs, and missed their small coefficients by up to 7 μV/K. In our tests on 16 doped crystals with gaps under 1 eV in r²SCAN, it missed 66 measured coefficients by 20 μV/K in the median, and nine in ten by under 70."}, "notes": ["BoltzTraP2 interpolated the bands from 446 k-points that symmetry leaves distinct, and misses further points near the edges by about 2 meV.", "Each mass is that of one parabolic band with as many holes and the same conductivity or Seebeck coefficient. Those are of the holes alone, and count the undoped crystal's own among them.", "The values without an axis are for grains of all orientations side by side. In so low a symmetry the axes are the conductivity's principal ones, which are found anew at each doping and temperature.", "While one sign of carrier conducts, the coefficient depends on how the relaxation time changes with energy, and not on its length. The second set of values has scattering in proportion to the density of states, which in doped crystals missed measurements by more, nearly always falling short, and sometimes had the wrong sign.", "Doping only moves the Fermi level in the static crystal's bands, which is crude at 10²¹ per cm³. Phonon drag and polarons are left out, and whether the crystal can be so doped or so heated isn't calculated.", "The remaining notes are on the crystal's structure and ground state.", "The ground state's two gaps alone don't show whether spin–orbit coupling has inverted the bands.", "With spin–orbit coupling a gap in r²SCAN+rVV10 is usually too narrow, unless the bands are inverted, so it needn't be nearer the real one than the gap without."], "caution": "Some of these results are doubtful; see the notes after them.", "values": {"net_doping_per_cm3": [1e+18, 1e+19, 1e+20, 1e+21], "seebeck_coefficient_microvolt_per_K": {"300 K": [322, 156, 69, null], "600 K": [443, 267, 133, null], "900 K": [116, 338, 187, 80]}, "seebeck_coefficient_with_scattering_by_density_of_states_microvolt_per_K": {"300 K": [223, 77, 14, null], "600 K": [216, 160, 46, null], "900 K": [-269, 119, 82, 25]}, "seebeck_coefficient_by_axis_microvolt_per_K": {"best conducting": {"300 K": [311, 144, 59, null], "600 K": [428, 248, 117, null], "900 K": [178, 320, 169, 72]}, "second": {"300 K": [341, 174, 78, null], "600 K": [463, 289, 146, null], "900 K": [63, 356, 200, 81]}, "third": {"300 K": [363, 191, 89, null], "600 K": [481, 312, 158, null], "900 K": [30, 375, 215, 94]}}, "conductivity_over_relaxation_time_1e18_per_ohm_m_s": {"300 K": [0.15, 1.2, 7.7, null], "600 K": [0.1, 0.97, 7.5, null], "900 K": [0.17, 0.82, 7.1, 55]}, "conductivity_over_relaxation_time_by_axis_1e18_per_ohm_m_s": {"best conducting": {"300 K": [0.31, 2.5, 13, null], "600 K": [0.2, 1.8, 12, null], "900 K": [0.27, 1.4, 11, 73]}, "second": {"300 K": [0.085, 0.79, 6.2, null], "600 K": [0.073, 0.7, 6.2, null], "900 K": [0.15, 0.65, 6.0, 52]}, "third": {"300 K": [0.039, 0.4, 4.0, null], "600 K": [0.041, 0.4, 4.0, null], "900 K": [0.1, 0.41, 4.1, 41]}}, "undoped_seebeck_coefficient_microvolt_per_K": {"300 K": -456, "600 K": -261, "900 K": -194}, "undoped_seebeck_coefficient_with_scattering_by_density_of_states_microvolt_per_K": {"300 K": -755, "600 K": -378, "900 K": -253}, "undoped_seebeck_coefficient_by_axis_microvolt_per_K": {"best conducting": {"300 K": -258, "600 K": -177, "900 K": -135}, "second": {"300 K": -591, "600 K": -318, "900 K": -237}, "third": {"300 K": -690, "600 K": -352, "900 K": -254}}, "undoped_conductivity_over_relaxation_time_1e18_per_ohm_m_s": {"300 K": 0.00011, "600 K": 0.025, "900 K": 0.2}, "undoped_conductivity_over_relaxation_time_by_axis_1e18_per_ohm_m_s": {"best conducting": {"300 K": 0.00016, "600 K": 0.034, "900 K": 0.27}, "second": {"300 K": 9.7e-05, "600 K": 0.023, "900 K": 0.19}, "third": {"300 K": 7.5e-05, "600 K": 0.017, "900 K": 0.13}}, "undoped_carriers_of_each_sign_per_cm3": {"300 K": 140000000000000.0, "600 K": 4.4e+16, "900 K": 5.5e+17}, "fermi_level_below_the_valence_band_top_eV": {"300 K": [-0.03, 0.05, 0.19, null], "600 K": [-0.13, -0.01, 0.16, null], "900 K": [-0.25, -0.09, 0.13, 0.5]}, "conductivity_mass_in_electron_masses": {"300 K": [0.19, 0.23, 0.37, null], "600 K": [0.27, 0.29, 0.38, null], "900 K": [0.34, 0.35, 0.4, 0.51]}, "seebeck_mass_in_electron_masses": {"300 K": [0.26, 0.3, 0.51, null], "600 K": [0.37, 0.39, 0.55, null], "900 K": [0.49, 0.5, 0.62, 0.93]}, "highest_power_factor_over_relaxation_time_1e10_W_per_m_K2_s": {"300 K": 4.5, "600 K": 17, "900 K": 36}, "doping_at_that_power_factor_per_cm3": {"300 K": 7e+20, "600 K": 8e+20, "900 K": 9e+20}, "seebeck_coefficient_at_that_power_factor_microvolt_per_K": {"300 K": 32, "600 K": 62, "900 K": 84}, "with_a_coefficient_of_at_least_100_microvolt_per_K": {"highest_power_factor_over_relaxation_time_1e10_W_per_m_K2_s": {"300 K": 3.1, "600 K": 16, "900 K": 35}, "doping_at_that_power_factor_per_cm3": {"300 K": 2e+19, "600 K": 2e+20, "900 K": 6e+20}, "seebeck_coefficient_at_that_power_factor_microvolt_per_K": {"300 K": 131, "600 K": 100, "900 K": 101}}, "gap_of_these_bands_eV": 0.45}, "structure": {"cell": {"a": 8.575, "b": 8.574, "c": 7.418, "beta": 125.18}, "sites": [["Zn", "4a", 0, 0.1393, 0], ["Sn", "4a", 0.025, 0.3851, 0.5], ["Sb", "4a", 0.1249, 0.1114, 0.7507], ["As", "4a", 0.1498, 0.3632, 0.2494]], "relaxed_in": "r²SCAN+rVV10", "starting_structure": "a calculated one from the Open Quantum Materials Database"}, "ground_state": {"method": "r²SCAN+rVV10", "program": "dft", "energy_above_hull_meV_per_atom": 12, "magnetic_order": "none"}, "notes_on_the_results": {"notes": ["The bands are r²SCAN's, corrected by a fit to HSE06's own levels at 57 k-points. Near the edges the fit misses a point that is left out of it by about 6 meV, on average.", "The bands have a gap of 0.45 eV, against a gap of 0.09 eV in r²SCAN with spin–orbit coupling. HSE06 was made self-consistent on a thin k-mesh, which can widen a narrow gap by about 0.05 eV.", "Within 0.3 eV of their top, the valence bands have maxima at Γ (one valley) and at Γ (one valley, 0.13 eV lower).", "The undoped crystal's own electrons and holes change the coefficient by 10 μV/K or more up to 10¹⁸ per cm³ at 600 K and up to 10¹⁹ at 900 K, and the second set's often at heavier doping and lower temperature too. Those values hang on the gap, and on giving electrons and holes the same relaxation time.", "The undoped values hang on the gap, and the coefficient above all on the assumption that electrons and holes have the same relaxation time. At 300 and 600 K they hold only for a perfect crystal, since a real one's defects can outnumber so few carriers.", "A null Seebeck coefficient at one doping is where the Fermi level would lie over 0.5 eV beyond the gap, which wasn't calculated.", "The highest power factor is sought among the dopings of 10¹⁷ to 10²¹ per cm³ that give the coefficient the carriers' own sign, and leave the Fermi level within 0.5 eV of the gap. At 300, 600 and 900 K its coefficient is under 100 μV/K in size, so the carriers' own conduction of heat would leave a poor thermoelectric.", "The remaining notes are on the crystal's structure and ground state.", "In r²SCAN+rVV10, a gap as narrow as this crystal's is often half the real one, or less."]}, "run_times": {"this_property": ["r²SCAN single point, 2 runs (8 atoms): 11 s (45 k-points) and 29 s (180 k-points) on 4 vCPUs (AMD EPYC).", "r²SCAN single point with band energies (8 atoms, 5×5×5 k-mesh, bands at 194 k-points): 17 s on 16 vCPUs (AMD EPYC).", "r²SCAN single point with band energies, 2 runs (8 atoms, 5×5×5 k-mesh): 19 s (bands at 5 k-points) and 26 s (bands at 20 k-points) on 4 vCPUs (AMD EPYC).", "r²SCAN+SOC single point with band energies, 9 runs (8 atoms, 75 k-points): from 17 s (bands at 8 k-points) to 51 s (bands at 116 k-points) on 16 vCPUs (AMD EPYC), summing to 5.2 min.", "Gaussian-process model of a hybrid's correction to the bands, 4 runs: 2 s each on 4 vCPUs (Intel Xeon), summing to 8 s.", "HSE06+SOC single point with band energies, 3 runs (8 atoms, 16 k-points, light settings): from 3.5 min (bands at 15 k-points) to 4.6 min (bands at 19 k-points) on 16 vCPUs (AMD EPYC), summing to 12 min.", "BoltzTraP2, band interpolation and Boltzmann transport (8 atoms, 14 bands, 446 irreducible k-points): 24 s on 4 vCPUs (Intel Xeon).", "BoltzTraP2, band interpolation and search for valleys (8 atoms, 14 bands, 446 irreducible k-points): 20 s on 4 vCPUs (Intel Xeon).", "Together these used 4.8 vCPU-hours."]}}